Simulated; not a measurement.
{"formula": "NbV4Ru5", "space_group": "P4/mmm", "property": "altermagnetism and spin splitting", "method": {"name": "r²SCAN", "program": "dft", "known_error": "Its classing of a given order agreed with a second analysis for all 137 antiferromagnets in our tests, so it is as sure as the calculated order and structure."}, "notes": ["The remaining notes are on the crystal's structure and ground state.", "r²SCAN can give a metal moments that are too large, or that the real one lacks, and can choose the wrong order."], "caution": "The crystal's structure or ground state is in some doubt; see the notes after the results.", "structure": {"cell": {"a": 2.954, "c": 15.935}, "sites": [["Nb", "1a", 0, 0, 0], ["V", "2g", 0, 0, 0.2096], ["V", "2g", 0, 0, 0.404], ["Ru", "1d", 0.5, 0.5, 0.5], ["Ru", "2h", 0.5, 0.5, 0.1258], ["Ru", "2h", 0.5, 0.5, 0.3107]], "relaxed_in": "r²SCAN", "starting_structure": "a calculated one from the Open Quantum Materials Database"}, "values": {"is_altermagnet": false, "largest_spin_moment_within_a_sphere_μB": 0.62}, "ground_state": {"method": "r²SCAN", "program": "dft", "energy_above_hull_meV_per_atom": 23, "magnetic_order": "antiferromagnetic", "kind_of_order_is_decided_in_this_method": false}, "notes_on_the_results": {"notes": ["In the calculated order, spins are parallel out to 12.56 Å, and opposed in all of the V2–V2 pairs at 12.88 Å and in none at 12.90 Å. That leaves out the V atoms with smaller moments. An element's sites are numbered as they come in the structure. The real crystal's pattern can be another.", "It isn't an altermagnet, since a translation takes one spin's atoms to the other's, which makes the two spins' bands the same at every k-point. None of the orders that were searched is one.", "The remaining notes are on the crystal's structure and ground state.", "The magnetic order is undecided, since the lowest states are too close to rank with confidence."]}}